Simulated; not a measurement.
{"formula": "Y6Ni2Ag", "space_group": "Immm", "property": "optical response and colour of a metal", "method": {"name": "r²SCAN", "program": "dft", "known_error": "In our tests on 21 metals, its reflectance near 633 nm missed the measured one by 4 percentage points in the median, but by 19 to 28 in copper, TiN and AuAl₂, and in an earlier test by 38 in VN."}, "notes": ["The spectrum is that of independent particles, without local fields or spin–orbit coupling. The free electrons' damping isn't calculated, but taken as 0.1 eV. The transitions between bands are smeared by 0.1 eV, and their lifetimes, which would smooth peaks and dips, are left out.", "A reflectance is a flat surface's at normal incidence, and the colour is that of its mirror reflection in daylight. They and ε are means over polarisations. The film is free-standing and has that mean ε, and the sunlight is AM1.5G. The sphere is far smaller than the wavelength, and a value for a range is a mean over photon energy.", "The lowest plasmon is taken as the first energy at which ε₁ rises through zero with an ε₂ under 2, or under 5 if that zero is sharp. The strongest peak of energy loss can lie far higher. Over 8 eV ε₁ often grazes zero, so the plasmon can be many eV wide, and another zero could have counted. Its energy hasn't been tested against measurement."], "structure": {"cell": {"a": 9.413, "b": 9.637, "c": 9.884}, "sites": [["Y", "8l", 0, 0.3065, 0.2375], ["Y", "8m", 0.1906, 0, 0.1733], ["Y", "8n", 0.2825, 0.3204, 0], ["Ni", "4g", 0, 0.1514, 0], ["Ni", "4i", 0, 0, 0.3828], ["Ag", "2b", 0, 0.5, 0.5], ["Ag", "2d", 0.5, 0, 0.5]], "relaxed_in": "r²SCAN", "starting_structure": "a calculated one from the Alexandria database"}, "values": {"unscreened_plasma_energy_of_free_electrons_eV": 1.58, "least_unscreened_plasma_energy_over_polarisations_eV": 1.32, "polarisation_of_plasmon_and_onset": "along a", "lowest_plasmon_eV": 12.15, "interband_onset_eV": null, "reflectance_percent": {"450 nm": 51, "550 nm": 54, "633 nm": 58, "650 nm": 58}, "permittivity_at_633_nm": {"ε1": -5.4, "ε2": 18}, "interband_ε2": {"0.5 eV": 60, "0.75 eV": 47, "1 eV": 37, "1.25 eV": 31, "1.5 eV": 25, "2 eV": 17, "3 eV": 11, "5 eV": 4.7}, "plasmonic_quality_−ε1/ε2_at_633_nm": 0.31, "colour_CIELAB": {"L*": 79, "a*": 1, "b*": 3, "C*": 3}, "sunlight_absorbed_by_an_opaque_piece_percent": 42, "daylight_through_a_10_nm_film_percent": 29, "width_of_hyperbolic_range_eV": 0.0, "absorption_of_a_small_sphere_in_water_um2_per_um3": {"400 to 700 nm": 20, "700 to 1350 nm": 5.3}, "mean_interband_ε2_from_800_to_2500_nm": 38}, "ground_state": {"method": "r²SCAN", "program": "dft", "energy_above_hull_meV_per_atom": 13, "magnetic_order": "none"}, "notes_on_the_results": {"notes": ["The free electrons' plasma energy is 1.58 eV (1.8 along a, 1.3 along b and 1.6 along c). The plasmon is given for light polarised along a, where the crystal conducts best. That polarisation's ε₁ first rises through zero at 0.56 eV, but with an ε₂ of 50 that is too damped to count as a plasmon. The lowest zero that is sharp, or has little loss, is the plasmon at 12.15 eV.", "For light polarised along a, the ε₂ of the transitions between bands is already over 1 at 0.3 eV, the lowest energy that is looked at, so no onset is given. A clear window, in which it stays under 1 just above the plasmon, is looked for only where the plasmon lies under 5 eV.", "At 633 nm, by axis, ε is −1.6 + 16i along a, −3.4 + 16i along b and −11 + 21i along c. Depending on the polarisation, it reflects 52% along a, 55% along b and 66% along c, a contrast of 14 points.", "The absorption of a small sphere of it in water has no strong, clear peak between 0.5 and 5 eV, but rises to 92 μm² per μm³ by 5 eV. The sphere's plasmon needs ε₁ near −3.5 and a small ε₂.", "From 0.67 eV to 1.33 eV, ε₁ is negative for one polarisation and positive for another, and that is the widest of several such stretches. But to count as hyperbolic it has to be larger in size than ε₂ in both, and no such range is 0.05 eV wide. Within that stretch it comes nearest at 0.80 eV, where ε is −5.8 + 39i along a, 9.2 + 42i along b and −2.8 + 52i along c."]}, "run_times": {"this_property": ["r²SCAN single point with independent-particle optics (18 atoms, 192 k-points, 326 bands, k·p interpolation between the k-points): 2.0 min on 16 vCPUs (AMD EPYC)."]}}